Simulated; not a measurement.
{"formula": "Ce3Ga3Ge2O10S3", "space_group": "C2", "property": "a calculation that gave no result", "of": "the band gap in LAK, TASK, mTASK or HLE17, semilocal stand-ins for a hybrid", "method": {"name": "a meta-GGA made for gaps, starting from the crystal as relaxed in r²SCAN", "program": "VASP 6.6.1", "settings": {"functional": "LAK"}, "in_general": "Each meta-GGA is self-consistent on the ground state's structure and magnetic order, without spin–orbit coupling. Against measured gaps, our mean signed errors for s–p semiconductors and for insulators over 4.5 eV were: TASK +0.1 and −0.5 eV, mTASK +0.4 and +0.5, LAK −0.2 and −2.4, HLE17 −0.3 and −1.7, and r²SCAN −0.6 and −2.5. All were low for oxides with empty d shells, and TASK averaged −0.7 in oxides and fluorides. VASP gives the levels, and our own scripts find the band edges. Any check in GPAW calls Libxc through a wrapper of our own for LAK and HLE17, and makes some of its PAW files afresh.", "caveats": ["The starting structure is from Yan et al., Dalton Transactions, 2025, doi:10.1039/d5dt01100k."]}, "notes": ["Its times may leave out other runs that it had begun."], "structure": {"cell": {"a": 22.955, "b": 10.11, "c": 14.842, "beta": 130.25}, "sites": [["Ce", "4c", 0.0085, 0, 0.1332], ["Ce", "4c", 0.0139, 0.0047, 0.639], ["Ce", "4c", 0.1777, 0.4421, 0.8019], ["Ce", "4c", 0.1798, 0.4254, 0.3051], ["Ce", "4c", 0.1895, 0.4665, 0.5643], ["Ce", "4c", 0.1928, 0.4664, 0.0674], ["Ga", "2a", 0, 0.4446, 0], ["Ga", "2b", 0, 0.4416, 0.5], ["Ga", "4c", 0.0003, 0.4436, 0.2487], ["Ga", "4c", 0.0938, 0.7283, 0.5925], ["Ga", "4c", 0.0941, 0.7288, 0.3429], ["Ga", "4c", 0.0955, 0.7275, 0.0964], ["Ga", "4c", 0.0952, 0.7277, 0.8473], ["Ge", "4c", 0.1658, 0.1326, 0.4107], ["Ge", "4c", 0.1667, 0.1334, 0.6713], ["Ge", "4c", 0.1666, 0.1352, 0.1737], ["Ge", "4c", 0.1669, 0.1355, 0.9094], ["O", "2a", 0, 0.8078, 0], ["O", "2b", 0, 0.8125, 0.5], ["O", "4c", 0.0009, 0.8102, 0.7522], ["O", "4c", 0.0781, 0.0579, 0.3414], ["O", "4c", 0.0794, 0.0607, 0.5579], ["O", "4c", 0.0805, 0.0567, 0.068], ["O", "4c", 0.0815, 0.0588, 0.8514], ["O", "4c", 0.0873, 0.5451, 0.5848], ["O", "4c", 0.0878, 0.545, 0.8411], ["O", "4c", 0.0888, 0.5447, 0.0901], ["O", "4c", 0.0886, 0.5454, 0.3371], ["O", "4c", 0.163, 0.1106, 0.7867], ["O", "4c", 0.1704, 0.2991, 0.4438], ["O", "4c", 0.1718, 0.1554, 0.2977], ["O", "4c", 0.1716, 0.3013, 0.1498], ["O", "4c", 0.1731, 0.3026, 0.661], ["O", "4c", 0.1729, 0.3041, 0.9336], ["O", "4c", 0.2461, 0.0367, 0.512], ["O", "4c", 0.248, 0.0419, 0.7281], ["O", "4c", 0.2478, 0.0428, 0.233], ["O", "4c", 0.2485, 0.0455, 0.0157], ["S", "4c", 0.0081, 0.3158, 0.1323], ["S", "4c", 0.0097, 0.3175, 0.6356], ["S", "4c", 0.1537, 0.8087, 0.2788], ["S", "4c", 0.1552, 0.7939, 0.7801], ["S", "4c", 0.16, 0.7824, 0.5341], ["S", "4c", 0.1638, 0.7797, 0.0399]], "relaxed_in": "r²SCAN", "starting_structure": "a measured one, from a paper's table"}, "notes_on_the_results": {"notes": ["It was stopped before it finished."]}, "run_times": {"this_calculation": ["VASP, LAK ground state and band-edge search, including its r²SCAN start, unfinished (84 atoms, 18 k-points, spin-polarised): 20 h on 60 vCPUs (AMD EPYC)."]}}